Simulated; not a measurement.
{"formula": "La4PdS7", "space_group": "C2/m", "property": "orbital make-up of the electronic states", "method": {"name": "r²SCAN, with Löwdin's projections of the states", "program": "our DFT code", "known_error": "In our tests on 61 crystals, our DFT code and VASP agreed within 0.05 eV on a centre and 1 point on a share nine times in ten, but another choice of orbitals often changes a share by 10 to 60% of itself, and typically moves a centre by 0.1 eV, or by 0.3 for an early metal's d and 0.7 for a metal's p."}, "notes": ["Our DFT code projects the states on free atoms' orbitals, made orthogonal by Löwdin's method, and our own script averages over energy, so counts and shares are approximate.", "A shell's centre is the mean energy of the middle 80% of its filled states, over all its element's atoms, and its marks are the means around their 10% and 90% points. Its count includes its share of the bonds, so a formally empty shell has one too.", "Energies are from the Fermi level, and states are counted down to −12 eV, or −17 for La 5d and S 3p. A shell may have gaps between its marks, so its centre is a mean and needn't be a level. Weight in a distant band can pull a mark far out, and the centre too.", "Densities of states are of both spins, and are converged to about 5%, except beside narrow peaks and in dips. Those at the Fermi level are averaged over about 0.1 eV, so beside a steep edge they take in its tail.", "The rest of the states lies in shells that aren't named, such as most elements' outer s, or in no orbital, as between the atoms. Most metals' empty p shells aren't projected on, so their neighbours' counts and shares take in part of that weight.", "The d shell of La is wide enough to take in part of the neighbours' states, so its weight in the filled states and at the Fermi level can be too high.", "The f shell of La is empty in the free atom, so its count is mixed in from other states, and its weight in the filled states and at the Fermi level depends much on the projection."], "caution": "The crystal's structure or ground state is in some doubt; see the notes after the results.", "values": {"filled_shells": {"La 5d": {"electrons_per_atom": 1.7, "centre_eV": null, "lower_mark_eV": null, "upper_mark_eV": -0.9}, "La 4f": {"electrons_per_atom": 0.2, "centre_eV": -1.28, "lower_mark_eV": -4.2, "upper_mark_eV": -0.4}, "Pd 4d": {"electrons_per_atom": 8.9, "centre_eV": -2.49, "lower_mark_eV": -4.6, "upper_mark_eV": -0.7}, "S 3p": {"electrons_per_atom": 4.7, "centre_eV": -1.99, "lower_mark_eV": -4.1, "upper_mark_eV": -0.6}}, "states_at_the_fermi_level_per_eV_per_atom": 0.13, "mean_states_per_eV_per_atom_in_ranges_from_the_fermi_level": {"−1.5 to 0 eV": 1.0, "−0.3 to 0 eV": 0.29, "0 to 0.3 eV": 0.084, "0 to 1.5 eV": 0.05}, "shares_at_the_fermi_level_percent": {"S 3p": 60, "Pd 4d": 27, "La 4f": 4, "La 5d": 3, "the rest": 6}, "states_at_the_fermi_level_per_eV_per_atom_of_its_element": {"La 5d": 0.013, "La 4f": 0.014, "Pd 4d": 0.43, "S 3p": 0.14}}, "structure": {"cell": {"a": 15.436, "b": 4.731, "c": 10.791, "beta": 130.63}, "sites": [["La", "4i", 0.2747, 0, 0.6708], ["La", "4i", 0.4131, 0, 0.2176], ["Pd", "2a", 0, 0, 0], ["S", "2b", 0, 0.5, 0], ["S", "4i", 0.0719, 0, 0.2707], ["S", "4i", 0.216, 0, 0.8625], ["S", "4i", 0.3632, 0, 0.4455]], "relaxed_in": "r²SCAN", "starting_structure": "a calculated one from the Open Quantum Materials Database"}, "ground_state": {"method": "r²SCAN", "program": "our DFT code", "energy_above_hull_meV_per_atom": 88, "magnetic_order": "none"}, "notes_on_the_results": {"notes": ["Part of La 5d lies far down, among the s bands, which pull its lower mark down to −11.5 eV, and can pull its centre too, which comes out at −3.33 eV, so neither is given as a value.", "Within 1.5 eV of the Fermi level the density of states, per eV and atom and averaged over about 0.1 eV, is highest (1.44) at −0.75 eV. Within 1.5 eV of the Fermi level it is lowest (0.039) at +1.05 eV.", "The remaining notes are on the crystal's structure and ground state.", "The ground state's bands, in r²SCAN, touch or overlap only slightly, and that functional can close a real gap."]}, "run_times": {"this_property": ["Our DFT code, r²SCAN single point with density of states (12 atoms, 8×8×8 k-mesh, 15×15×15 k-mesh for the density of states): 2.5 min on 16 vCPUs (AMD EPYC)."]}}